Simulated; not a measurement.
{"subject": "Diffusion of La along the coincidence interface of Mo(110) with β-Si3N4(0001)", "series": ["Solutes and the host's own atoms diffusing along the coincidence interface of Mo(110) with β-Si3N4(0001), in which the moving element changes", "Diffusion of La along interfaces of Mo (bcc), in which the liner or cap changes"], "method": "Plane-wave PAW r²SCAN, at a cutoff of 510 eV, with no spin–orbit coupling, zero-point energy, tunnelling or entropy. The periodic cell has 202 sites and one defect, 7.7 Å from its images. Its size is fixed, as are the atoms at its second interface, 13.0 Å away through the Mo and 12.1 Å on the other side. The perfect crystal's cell has 128 sites, and meshes that are about as dense. A learned potential proposed the defect's forms and the hops between them, some of several atoms at once, from 4.5 Å into the Mo, where heights are negative, to 1.0 Å beyond the interface. The guest wasn't tried on the sites of the Si3N4 or inside that, where it may lie lower. An optimiser of ours then relaxed on r²SCAN's forces the forms that might be lowest, and the forms and saddles of the lowest routes, aiming at 0.03 eV/Å, on 3 k-points and with a Gaussian smearing of 0.25 eV. Those runs had no spin. It passed by those of the host's hops that the potential, corrected by the case's DFT results, put about 0.3 eV or more under their route's top. For some lesser hop it found only a path that stays under the route's top, and no saddle. Hops in which atoms pass from site to site in a ring round the cell were left out. Each relaxed hop was traced from end to end, in steps that move no atom by more than about 1 Å, so a short one may have no points but its ends and its top. No frequencies were calculated. Each energy is a single point on 24 k-points, with a search for lower electronic states, extrapolated from a smearing of 0.15 eV. There the program solves a few k-points and interpolates to the rest, and the search's trials take a coarser mesh. The other methods are such single points on r²SCAN's deciding structures, on 24 k-points, scaled to their own volume of Mo: PBEsol (480 eV, lengths × 0.9932) and RPBE (480 eV, lengths × 1.008). Lengths, charges and moments are r²SCAN's. A route is a chain of hops that carries La on without end, at least partly along the named direction, and its migration barrier is its highest point over that defect's lowest form. A guest and its vacancy or extra atom travel together, within about half the cell's width, so routes on which they part are left out. Each activation energy counts from the lowest state in its own cell, so where the interface binds the mover it can have a higher one than the crystal and still carry more. An activation energy adds the cost of forming that defect from the lowest state of La in the same cell, with the host's atoms taken from or given to the perfect crystal.", "known_errors": "In random cases without a gap, a second search, twice as hard and on another potential, changed the easiest direction's value by 0.03 eV on average (2% of the mean value), and by over 0.1 eV in 4 of 32, and the other direction's by 0.02 eV on average (1% of the mean value), and by over 0.1 eV in 3 of 32. In tests, mostly of metals' grain boundaries, a new search in a cell of about twice the area changed the easiest direction's value by 0.15 eV on average (8% of the mean value), and by over 0.1 eV in 7 of 12, and the other direction's by 0.13 eV on average (6% of the mean value), and by over 0.1 eV in 3 of 11. One ordered boundary or interface at 0 K isn't a real one, which is more disordered and has many routes.", "lab_check": "This sort missed its lab check, of activation energies along wires' interfaces. Differences between liners or caps were off by 0.39 eV, or 128% of their measured size. Real liners and caps are often amorphous, and ours are crystals.", "clean_interface": {"method": "r²SCAN", "surface_cells_of_wire_and_partner": [15, 2], "angle_between_their_shortest_lattice_vectors_deg": 19.5, "wire_strain_percent": 0, "partner_principal_strains_percent": [3.6, 1.5], "wire_thickness_A": 13.0, "partner_thickness_A": 12.1, "wire_atoms_in_a_full_layer": 15, "wire_atoms_added_at_the_interface": 0, "wires_outer_layers": [{"atoms": 15, "spacing_from_the_partners_first_layer_A": 1.93}], "pairs_across_the_interface": {"Mo-N": {"shortest_A": 2.11, "within_2.7_A": {"pairs_per_nm2": 15.2, "mean_A": 2.3}}, "Mo-Si": {"shortest_A": 2.39, "within_3.18_A": {"pairs_per_nm2": 18.0, "mean_A": 2.68}}}, "work_of_parting_one_layer_within_the_wire_J_m2": 5.85, "found_by": "learned potentials' searches over translations and the number of the wire's atoms, with the lowest forms relaxed in r²SCAN. The orientation and termination were chosen, and the interface was kept sharp."}, "doubts": ["Some of these results are doubtful; see the notes after them."], "in_the_perfect_crystal": [{"defect": "La on a site", "searched": {"PET-MAD": {"starts": 5, "forms": 1}, "r²SCAN": {"forms": 1}}, "forms": [{"form": "A", "La": {"neighbours_A": {"Mo": [2.79, 2.79, 2.79, 2.79, 2.79, 2.79, 2.79, 2.79, 3.23, 3.23, 3.23, 3.23, 3.23, 3.23]}, "next_atom_beyond_those_A": 4.47, "Voronoi_volume_A3": 16.8, "from_the_nearest_Mo_site_A": 0.0, "Bader_charge_e": 0.42}, "over_the_lowest_form_eV": {"r²SCAN": 0.0}}], "lowest_form_over_the_lowest_state_of_La_here_eV": {"r²SCAN": 0.0, "PBEsol": 0.0, "RPBE": 0.0}}, {"defect": "La in place of Mo, with one Mo vacancy", "searched": {"PET-MAD": {"starts": 25, "forms": 6, "paths": 15}, "r²SCAN": {"forms": 2, "paths": 1}}, "forms": [{"form": "A", "La": {"neighbours_A": {"Mo": [2.77, 2.77, 2.78, 2.78, 2.78, 2.78]}, "next_atom_beyond_those_A": 3.44, "Voronoi_volume_A3": 21.0, "from_the_nearest_Mo_site_A": 1.36, "Bader_charge_e": 0.69}, "emptiest_Mo_site_before_it_was_emptied": {"neighbours_A": {"Mo": [2.73, 2.73, 2.73, 2.73, 2.73, 2.73, 2.73, 2.73, 3.15, 3.15, 3.15, 3.15, 3.15, 3.15]}, "next_atom_beyond_those_A": 4.46, "Voronoi_volume_A3": 15.6}, "nearest_atom_to_that_site_now_A": 1.37, "La_to_that_A": 1.37, "over_the_lowest_form_eV": {"r²SCAN": 0.0}}, {"form": "B", "La": {"neighbours_A": {"Mo": [2.77, 2.77, 2.79, 2.79, 2.8, 2.8, 2.82, 2.82, 3.21, 3.21, 3.23, 3.23, 3.25, 3.25]}, "next_atom_beyond_those_A": 4.44, "Voronoi_volume_A3": 16.8, "from_the_nearest_Mo_site_A": 0.05, "Bader_charge_e": 0.43}, "emptiest_Mo_site_before_it_was_emptied": {"neighbours_A": {"Mo": [2.73, 2.73, 2.73, 2.73, 2.73, 2.73, 2.73, 2.73, 3.15, 3.15, 3.15, 3.15, 3.15, 3.15]}, "next_atom_beyond_those_A": 4.46, "Voronoi_volume_A3": 15.6}, "nearest_atom_to_that_site_now_A": 2.67, "La_to_that_A": 4.41, "over_the_lowest_form_eV": {"r²SCAN": 1.47}}], "lowest_form_over_the_lowest_state_of_La_here_eV": {"r²SCAN": 1.51, "PBEsol": 1.65, "RPBE": 1.37}, "main_hops": [{"hop": 1, "between_forms": ["A", "B"], "atoms_that_move_A": [["Mo", 2.7], ["La", 1.32]], "La_at_the_top": {"neighbours_A": {"Mo": [2.75, 2.75, 2.76, 2.85, 2.88, 2.88, 2.97, 3.07, 3.13, 3.17, 3.17, 3.31, 3.31, 3.32]}, "next_atom_beyond_those_A": 4.27, "Voronoi_volume_A3": 17.8, "Bader_charge_e": 0.55}, "top_over_its_two_ends_eV": {"r²SCAN": [2.47, 1.01]}, "top_over_the_lowest_form_eV": {"r²SCAN": 2.47}}], "lowest_route_in_any_direction": {"hops_in_a_repeat": 4, "repeat_A": 3.15, "highest_hop": 1, "migration_barrier_eV": {"r²SCAN": 2.47, "PBEsol": 2.24, "RPBE": 2.2}}}, {"defect": "La as an interstitial, or on a site beside an interstitial Mo atom", "not_calculated": "The learned potential put this defect's forms, and any routes that it found, over 1 eV above another's."}], "at_the_interface": [{"defect": "La on a site", "searched": {"PET-MAD": {"starts": 46, "forms": 30}, "r²SCAN": {"forms": 1}}, "forms": [{"form": "A", "La": {"height_A": -0.34, "neighbours_A": {"N": [2.56, 2.79, 2.92], "Mo": [2.82, 2.88, 2.97, 3.02, 3.23, 3.23], "Si": [3.1, 3.18, 3.27]}, "next_atom_beyond_those_A": 3.36, "Voronoi_volume_A3": 18.9, "from_the_nearest_Mo_site_A": 0.65, "Bader_charge_e": 1.24}, "over_the_lowest_form_eV": {"r²SCAN": 0.0}}], "lowest_form_over_the_lowest_state_of_La_here_eV": {"r²SCAN": 0.0, "PBEsol": 0.0, "RPBE": 0.0}}, {"defect": "La in place of Mo, with one Mo vacancy", "searched": {"PET-MAD": {"starts": 330, "forms": 250, "paths": 282}, "r²SCAN": {"forms": 23, "paths": 11}}, "forms": [{"form": "A", "La": {"height_A": -0.37, "neighbours_A": {"N": [2.61, 2.8, 2.84], "Mo": [2.92, 2.97, 3.09, 3.14, 3.21], "Si": [3.1, 3.11, 3.38]}, "next_atom_beyond_those_A": 3.41, "Voronoi_volume_A3": 20.5, "from_the_nearest_Mo_site_A": 0.78, "Bader_charge_e": 1.38}, "emptiest_Mo_site_before_it_was_emptied": {"height_A": -1.04, "neighbours_A": {"N": [2.29], "Mo": [2.62, 2.62, 2.7, 2.71, 2.8, 2.94, 2.98, 3.04], "Si": [2.67, 2.74]}, "next_atom_beyond_those_A": 3.2, "Voronoi_volume_A3": 15.0}, "nearest_atom_to_that_site_now_A": 2.21, "La_to_that_A": 2.21, "over_the_lowest_form_eV": {"r²SCAN": 0.0}}, {"form": "B", "La": {"height_A": -0.6, "neighbours_A": {"N": [2.38, 3.02], "Mo": [2.71, 2.87, 2.92, 3.11], "Si": [2.93, 3.06]}, "next_atom_beyond_those_A": 3.18, "Voronoi_volume_A3": 21.4, "from_the_nearest_Mo_site_A": 1.32, "Bader_charge_e": 1.23}, "emptiest_Mo_site_before_it_was_emptied": {"height_A": -1.17, "neighbours_A": {"Si": [2.48], "Mo": [2.54, 2.62, 2.65, 2.7, 2.71, 2.79, 3.01, 3.04, 3.06], "N": [3.11]}, "next_atom_beyond_those_A": 3.2, "Voronoi_volume_A3": 15.3}, "nearest_atom_to_that_site_now_A": 1.63, "La_to_that_A": 1.63, "over_the_lowest_form_eV": {"r²SCAN": 2.2}}, {"form": "C", "La": {"height_A": -0.49, "neighbours_A": {"N": [2.53, 2.67, 3.09, 3.19], "Mo": [2.79, 2.9, 2.98, 3.06], "Si": [2.85, 3.05]}, "next_atom_beyond_those_A": 3.26, "Voronoi_volume_A3": 20.1, "from_the_nearest_Mo_site_A": 1.05, "Bader_charge_e": 1.32}, "emptiest_Mo_site_before_it_was_emptied": {"height_A": -0.91, "neighbours_A": {"N": [2.32], "Mo": [2.66, 2.7, 2.71, 2.71, 2.72, 2.83, 3.06], "Si": [2.79]}, "next_atom_beyond_those_A": 3.14, "Voronoi_volume_A3": 15.6}, "nearest_atom_to_that_site_now_A": 2.44, "La_to_that_A": 2.44, "host_atoms_well_off_their_sites": 1, "over_the_lowest_form_eV": {"r²SCAN": 3.12}}], "lowest_form_over_the_lowest_state_of_La_here_eV": {"r²SCAN": 0.15, "PBEsol": 0.27, "RPBE": 0.06}, "main_hops": [{"hop": 1, "between_forms": ["B", "C"], "atoms_that_move_A": [["Mo", 2.67], ["La", 1.85], ["Mo", 0.99]], "La_at_the_top": {"height_A": -0.44, "neighbours_A": {"Mo": [2.6, 2.87, 2.95, 3.11], "N": [2.61, 2.67, 3.03, 3.04, 3.22], "Si": [2.71, 3.05]}, "next_atom_beyond_those_A": 3.33, "Voronoi_volume_A3": 18.7, "Bader_charge_e": 1.19}, "top_over_its_two_ends_eV": {"r²SCAN": [2.77, 1.84]}, "top_over_the_lowest_form_eV": {"r²SCAN": 4.97}}], "lowest_route_along_[-111]": {"hops_in_a_repeat": 22, "repeat_A": {"[-111]": 13.64, "[1-12]": 7.72}, "highest_hop": 1, "migration_barrier_eV": {"r²SCAN": 4.97, "PBEsol": 4.85, "RPBE": 4.68}}, "lowest_route_along_[1-12]": {"hops_in_a_repeat": 22, "repeat_A": {"[-111]": 13.64, "[1-12]": 7.72}, "highest_hop": 1, "migration_barrier_eV": {"r²SCAN": 4.97, "PBEsol": 4.85, "RPBE": 4.68}}}, {"defect": "La as an interstitial, or on a site beside an interstitial Mo atom", "searched": {"PET-MAD": {"starts": 312, "forms": 146, "paths": 435}, "r²SCAN": {"forms": 30, "paths": 10, "further_tops_looked_at": 13}}, "forms": [{"form": "A", "La": {"height_A": -0.38, "neighbours_A": {"N": [2.46, 2.65, 2.77], "Mo": [2.68, 2.9, 3.02, 3.07, 3.18], "Si": [3.06]}, "next_atom_beyond_those_A": 3.21, "Voronoi_volume_A3": 18.1, "from_the_nearest_Mo_site_A": 0.49, "Bader_charge_e": 1.23}, "Mo_atom_farthest_off_a_site": {"height_A": 0.86, "neighbours_A": {"N": [2.15, 2.24, 2.33], "Mo": [2.48, 2.48], "Si": [2.69, 2.73]}, "next_atom_beyond_those_A": 2.82, "Voronoi_volume_A3": 13.9, "from_the_nearest_Mo_site_A": 2.36}, "La_to_that_A": 4.39, "host_atoms_well_off_their_sites": 1, "over_the_lowest_form_eV": {"r²SCAN": 0.0}}, {"form": "B", "La": {"height_A": -0.35, "neighbours_A": {"N": [2.56, 2.83, 2.94], "Mo": [2.82, 2.9, 2.96, 2.96, 3.23, 3.27], "Si": [3.14, 3.22, 3.28]}, "next_atom_beyond_those_A": 3.37, "Voronoi_volume_A3": 19.1, "from_the_nearest_Mo_site_A": 0.64, "Bader_charge_e": 1.22}, "Mo_atom_farthest_off_a_site": {"height_A": 0.83, "neighbours_A": {"N": [2.23, 2.29, 2.33], "Mo": [2.48, 2.5], "Si": [2.64, 2.67]}, "next_atom_beyond_those_A": 2.86, "Voronoi_volume_A3": 14.2, "from_the_nearest_Mo_site_A": 2.31}, "La_to_that_A": 4.73, "host_atoms_well_off_their_sites": 1, "over_the_lowest_form_eV": {"r²SCAN": 0.07}}, {"form": "C", "La": {"height_A": -0.35, "neighbours_A": {"N": [2.68, 2.8, 2.96], "Mo": [2.79, 2.91, 2.98, 3.04, 3.24, 3.24, 3.36, 3.42], "Si": [3.09, 3.21, 3.27]}, "next_atom_beyond_those_A": 3.43, "Voronoi_volume_A3": 19.3, "from_the_nearest_Mo_site_A": 0.64, "Bader_charge_e": 1.21}, "Mo_atom_farthest_off_a_site": {"height_A": 0.79, "neighbours_A": {"N": [2.2, 2.28, 2.47], "Mo": [2.46, 2.56, 2.65], "Si": [2.63]}, "next_atom_beyond_those_A": 2.85, "Voronoi_volume_A3": 14.3, "from_the_nearest_Mo_site_A": 2.35}, "La_to_that_A": 4.66, "host_atoms_well_off_their_sites": 1, "over_the_lowest_form_eV": {"r²SCAN": 0.89}}, {"form": "D", "La": {"height_A": -0.97, "neighbours_A": {"N": [2.32], "Mo": [2.64, 2.74, 2.79, 2.82, 2.93, 3.06], "Si": [2.82]}, "next_atom_beyond_those_A": 3.15, "Voronoi_volume_A3": 17.0, "from_the_nearest_Mo_site_A": 0.26, "Bader_charge_e": 0.8, "moment_muB": 0.01}, "Mo_atom_farthest_off_a_site": {"height_A": 1.12, "neighbours_A": {"N": [2.19, 2.19, 2.24]}, "next_atom_beyond_those_A": 2.53, "Voronoi_volume_A3": 13.8, "from_the_nearest_Mo_site_A": 2.53}, "La_to_that_A": 3.15, "host_atoms_well_off_their_sites": 2, "over_the_lowest_form_eV": {"r²SCAN": 3.97}}], "lowest_form_over_the_lowest_state_of_La_here_eV": {"r²SCAN": 0.97, "PBEsol": 0.99, "RPBE": 1.08}, "main_hops": [{"hop": 1, "between_forms": ["D", "one that isn't listed"], "atoms_that_move_A": [["Mo", 2.66], ["Mo", 2.56], ["Mo", 2.16], ["N", 1.03]], "Mo_at_the_top": {"height_A": -0.21, "neighbours_A": {"N": [1.93], "Mo": [2.3, 2.39]}, "next_atom_beyond_those_A": 2.63, "Voronoi_volume_A3": 15.3, "Bader_charge_e": 0.37}, "top_over_the_lowest_form_eV": {"r²SCAN": 6.91}}, {"hop": 2, "between_forms": ["one that isn't listed", "one that isn't listed"], "atoms_that_move_A": [["La", 3.9], ["Mo", 2.18], ["Mo", 0.98]], "La_at_the_top": {"height_A": 0.37, "neighbours_A": {"N": [2.15], "Mo": [2.29]}, "next_atom_beyond_those_A": 2.59, "Voronoi_volume_A3": 17.1, "Bader_charge_e": 1.09}, "top_over_the_lowest_form_eV": {"r²SCAN": 6.99}}, {"hop": 3, "between_forms": ["C", "D"], "atoms_that_move_A": [["Mo", 3.04], ["La", 2.57]], "La_at_the_top": {"height_A": 0.3, "neighbours_A": {"Mo": [2.3], "N": [2.32, 2.46]}, "next_atom_beyond_those_A": 2.77, "Voronoi_volume_A3": 18.0, "Bader_charge_e": 1.26}, "top_over_its_two_ends_eV": {"r²SCAN": [6.13, 3.05]}, "top_over_the_lowest_form_eV": {"r²SCAN": 7.02}}], "lowest_route_along_[-111]": {"hops_in_a_repeat": 16, "repeat_A": {"[-111]": 13.64, "[1-12]": 7.72}, "highest_hop": 3, "migration_barrier_eV": {"r²SCAN": 7.02, "PBEsol": 6.96, "RPBE": 6.55}}, "lowest_route_along_[1-12]": {"hops_in_a_repeat": 16, "repeat_A": {"[-111]": 13.64, "[1-12]": 7.72}, "highest_hop": 3, "migration_barrier_eV": {"r²SCAN": 7.02, "PBEsol": 6.96, "RPBE": 6.55}}}], "result": {"in the perfect crystal": {"carried_in_r²SCAN_by": "La in place of Mo, with one Mo vacancy", "activation_energy_eV": {"r²SCAN": 3.99, "PBEsol": 3.9, "RPBE": 3.57}}, "along [-111]": {"carried_in_r²SCAN_by": "La in place of Mo, with one Mo vacancy", "activation_energy_eV": {"r²SCAN": 5.11, "PBEsol": 5.12, "RPBE": 4.73}}, "along [1-12]": {"carried_in_r²SCAN_by": "La in place of Mo, with one Mo vacancy", "activation_energy_eV": {"r²SCAN": 5.11, "PBEsol": 5.12, "RPBE": 4.73}}, "segregation_energy_eV_negative_if_bound": {"r²SCAN": -4.24, "PBEsol": -3.74, "RPBE": -3.86}, "easiest_top_over_the_lowest_state_in_the_perfect_crystal_eV": {"r²SCAN": 0.88, "PBEsol": 1.38, "RPBE": 0.88}, "easiest_direction_less_the_perfect_crystal_eV": {"r²SCAN": 1.13, "PBEsol": 1.23, "RPBE": 1.17}, "agreement": "The methods agree on the sign. In r²SCAN, PBEsol and RPBE the activation energy is higher along the interface. They span 0.10 eV, or 8% of the largest.", "with_the_segregation_energy_counted": {"about": "That difference plus the segregation energy is the change in the activation energy of the flux of La, while it's dilute and in equilibrium with the perfect crystal. A strongly bound one soon fills its sites, and then gains less.", "easiest_direction_less_the_perfect_crystal_eV": {"r²SCAN": -3.11, "PBEsol": -2.51, "RPBE": -2.69}, "agreement": "The methods agree on the sign. In r²SCAN, PBEsol and RPBE that flux has a lower activation energy along the interface. They span 0.60 eV, or 19% of the largest."}, "log10_rates": {"about": "The common logarithm of (kT/h) exp(−E/kT), per second, with that activation energy as E. The prefactor is assumed, and entropies and correlation are left out, so it may be off by a few powers of ten.", "at_100_C": {"easiest direction": {"r²SCAN": -56.1, "PBEsol": -56.3, "RPBE": -51.0, "spread": 5.3}, "perfect crystal": {"r²SCAN": -41.0, "PBEsol": -39.8, "RPBE": -35.3, "spread": 5.7}}, "at_400_C": {"easiest direction": {"r²SCAN": -25.1, "PBEsol": -25.2, "RPBE": -22.3, "spread": 2.9}, "perfect crystal": {"r²SCAN": -16.7, "PBEsol": -16.1, "RPBE": -13.6, "spread": 3.1}}}}, "structures": {"of": "La in place of Mo, with one Mo vacancy, at the interface, relaxed in r²SCAN", "cell_A": [[0.0, 7.7175, 0.0], [-13.6428, 0.0, 0.0], [-1.589, -1.1952, 25.0863]], "interface_at_z_A": 12.54, "symbols": "Si Si Si N N N N Si Si Si N N N N Si Si Si N N N N Si Si Si N N N N Mo Mo Mo Mo Mo Mo Mo Mo Mo Mo Mo Mo Mo Mo Mo Si Si Si N N N N Si Si Si N N N N Si Si Si N N N N Si Si Si N N N N Si Si Si N N N N Si Si Si N N N N Si Si Si N N N N Si Si Si N N N N Si Si Si N N N N Si Si Si N N N N Si Si Si N N N N Si Si Si N N N N Mo Mo Mo Mo Mo Mo Mo Mo Mo Mo Mo Mo Mo Mo Mo Mo Mo Mo Mo Mo Mo Mo Mo Mo Mo Mo Mo Mo Mo Mo Mo Mo Mo Mo Mo Mo Mo Mo Mo Mo Mo Mo Mo Mo Mo Mo Mo Mo Mo Mo Mo Mo Mo Mo Mo Mo Mo Mo Mo Mo Mo Mo Mo Mo Mo Mo Mo Mo Mo Mo Mo Mo Mo La", "lowest_form_A": [[9.63, -4.1, 22.18], [-1.19, -5.26, 22.12], [12.06, -2.25, 22.22], [11.38, -3.87, 22.22], [2.11, -6.22, 22.03], [4.59, -2.75, 22.1], [0.18, -2.31, 22.12], [2.8, -7.81, 22.19], [5.65, -1.38, 22.23], [5.24, -6.07, 22.21], [4.56, -7.69, 22.33], [8.88, -2.52, 22.06], [11.42, -6.69, 22.07], [7.01, -6.26, 22.09], [4.11, -3.5, 23.59], [1.15, -2.23, 23.54], [1.59, -5.35, 23.43], [2.31, -3.69, 23.6], [11.53, -1.48, 23.74], [9.19, -5.05, 23.57], [-0.11, -5.2, 23.43], [10.86, -7.47, 23.51], [8.02, -6.38, 23.5], [8.47, -1.66, 23.51], [9.13, -7.75, 23.43], [4.64, -5.18, 23.58], [2.15, -8.51, 23.64], [6.74, -1.38, 23.62], [0.75, -1.39, 0.42], [13.55, -6.65, 0.54], [12.49, -4.07, 0.39], [3.42, -1.67, 0.67], [2.6, -6.6, 0.42], [1.51, -4.14, 0.4], [6.21, -1.46, 0.73], [5.22, -6.84, 0.3], [4.5, -4.03, 0.4], [8.9, -1.39, 0.49], [7.96, -6.63, 0.38], [7.21, -4.07, 0.36], [11.67, -1.36, 0.4], [10.69, -6.55, 0.6], [9.84, -3.82, 0.47], [9.62, -4.17, 13.49], [-0.56, -4.36, 13.52], [12.5, -1.62, 13.41], [11.38, -4.0, 13.28], [2.14, -6.23, 13.41], [4.59, -2.74, 13.55], [0.13, -2.74, 13.8], [2.74, -7.9, 13.58], [5.67, -1.36, 13.57], [5.16, -6.11, 13.58], [4.5, -7.74, 13.66], [9.01, -2.53, 13.49], [11.28, -7.05, 13.1], [6.9, -6.38, 13.43], [4.11, -3.63, 14.93], [1.23, -2.48, 15.1], [1.63, -5.46, 14.89], [2.34, -3.83, 14.84], [11.72, -1.3, 14.94], [9.1, -4.94, 14.95], [-0.1, -5.23, 14.96], [10.86, -7.5, 14.77], [8.0, -6.32, 14.82], [8.43, -1.62, 14.86], [9.09, -7.71, 14.71], [4.78, -5.23, 15.02], [2.22, -1.03, 15.02], [6.67, -1.43, 15.0], [9.63, -4.05, 16.35], [12.44, -5.26, 16.31], [12.12, -2.23, 16.36], [11.4, -3.84, 16.27], [2.09, -6.3, 16.36], [4.57, -2.81, 16.4], [0.24, -2.41, 16.49], [2.82, -7.9, 16.43], [5.64, -1.41, 16.41], [5.3, -6.1, 16.42], [4.58, -7.71, 16.41], [8.9, -2.44, 16.34], [11.36, -6.65, 16.26], [7.06, -6.28, 16.33], [4.05, -3.65, 17.83], [1.24, -2.41, 17.9], [1.55, -5.44, 17.78], [2.28, -3.83, 17.8], [11.61, -1.38, 17.8], [9.12, -4.87, 17.8], [-0.22, -5.3, 17.77], [10.86, -7.5, 17.73], [8.06, -6.28, 17.77], [8.39, -1.6, 17.78], [9.1, -7.7, 17.73], [4.81, -5.24, 17.85], [2.3, -1.0, 17.88], [6.62, -1.43, 17.85], [9.63, -4.04, 19.25], [12.43, -5.27, 19.21], [12.09, -2.23, 19.27], [11.39, -3.85, 19.23], [2.06, -6.27, 19.22], [4.56, -2.8, 19.26], [0.22, -2.36, 19.3], [2.82, -7.86, 19.3], [5.63, -1.4, 19.3], [5.3, -6.08, 19.29], [4.58, -7.69, 19.32], [8.87, -2.45, 19.23], [11.37, -6.69, 19.19], [7.06, -6.25, 19.22], [4.05, -3.63, 20.71], [1.22, -2.36, 20.72], [1.54, -5.39, 20.63], [2.27, -3.78, 20.72], [11.58, -1.41, 20.72], [9.13, -4.9, 20.69], [-0.22, -5.27, 20.64], [10.85, -7.52, 20.64], [8.04, -6.29, 20.66], [8.37, -1.61, 20.67], [9.09, -7.71, 20.67], [4.79, -5.23, 20.73], [2.29, -8.68, 20.75], [6.62, -1.4, 20.74], [13.46, -2.75, 2.6], [12.56, -0.19, 2.67], [11.66, -5.28, 2.66], [2.55, -2.81, 2.68], [1.65, -0.21, 2.64], [0.73, -5.33, 2.7], [5.32, -2.8, 2.74], [4.38, -0.18, 2.68], [3.48, -5.37, 2.58], [8.04, -2.76, 2.72], [7.13, -7.83, 2.72], [6.22, -5.32, 2.6], [10.75, -2.71, 2.68], [9.82, -0.17, 2.68], [8.93, -5.28, 2.67], [12.56, -4.03, 4.92], [11.64, -1.47, 4.9], [10.74, -6.61, 4.9], [1.63, -4.07, 4.89], [0.73, -1.48, 4.89], [-0.19, -6.62, 4.89], [4.37, -4.07, 4.89], [3.44, -1.48, 4.9], [2.55, -6.63, 4.89], [7.1, -4.05, 4.91], [6.18, -1.47, 4.92], [5.27, -6.62, 4.87], [9.84, -4.04, 4.91], [8.91, -1.48, 4.92], [8.02, -6.61, 4.89], [11.63, -5.31, 7.14], [10.73, -2.75, 7.15], [9.83, -7.9, 7.13], [0.72, -5.34, 7.13], [-0.2, -2.76, 7.13], [12.53, -7.9, 7.12], [3.45, -5.36, 7.1], [2.54, -2.78, 7.12], [1.61, -7.92, 7.12], [6.18, -5.33, 7.12], [5.26, -2.78, 7.11], [4.35, -7.93, 7.12], [8.92, -5.33, 7.12], [8.02, -2.76, 7.14], [7.09, -7.91, 7.13], [10.69, -6.64, 9.35], [9.82, -4.04, 9.4], [8.85, -1.48, 9.4], [-0.27, -6.6, 9.32], [12.55, -4.04, 9.42], [11.6, -1.5, 9.42], [2.53, -6.64, 9.29], [1.59, -4.11, 9.33], [0.71, -1.5, 9.32], [5.28, -6.62, 9.31], [4.32, -4.07, 9.36], [3.44, -1.51, 9.32], [7.98, -6.68, 9.31], [7.08, -4.04, 9.29], [6.17, -1.51, 9.35], [9.82, -7.8, 11.74], [8.85, -5.31, 11.4], [7.95, -2.66, 11.64], [12.52, -7.91, 11.51], [11.51, -5.45, 11.7], [10.71, -2.71, 11.59], [1.52, -7.86, 11.44], [0.69, -5.53, 11.53], [4.4, -7.88, 11.4], [3.43, -5.51, 11.57], [7.13, -7.82, 11.61], [6.22, -5.29, 11.48], [5.31, -2.91, 11.57], [2.16, -2.9, 12.17]], "top_of_the_easiest_route_A": [[9.63, -4.1, 22.18], [-1.19, -5.26, 22.12], [12.06, -2.25, 22.22], [11.38, -3.87, 22.22], [2.11, -6.22, 22.03], [4.59, -2.75, 22.1], [0.18, -2.31, 22.12], [2.8, -7.81, 22.19], [5.65, -1.38, 22.23], [5.24, -6.07, 22.21], [4.56, -7.69, 22.33], [8.88, -2.52, 22.06], [11.42, -6.69, 22.07], [7.01, -6.26, 22.09], [4.11, -3.5, 23.59], [1.15, -2.23, 23.54], [1.59, -5.35, 23.43], [2.31, -3.69, 23.6], [11.53, -1.48, 23.74], [9.19, -5.05, 23.57], [-0.11, -5.2, 23.43], [10.86, -7.47, 23.51], [8.02, -6.38, 23.5], [8.47, -1.66, 23.51], [9.13, -7.75, 23.43], [4.64, -5.18, 23.58], [2.15, -8.51, 23.64], [6.74, -1.38, 23.62], [0.75, -1.39, 0.42], [13.55, -6.65, 0.54], [12.49, -4.07, 0.39], [3.42, -1.67, 0.67], [2.6, -6.6, 0.42], [1.51, -4.14, 0.4], [6.21, -1.46, 0.73], [5.22, -6.84, 0.3], [4.5, -4.03, 0.4], [8.9, -1.39, 0.49], [7.96, -6.63, 0.38], [7.21, -4.07, 0.36], [11.67, -1.36, 0.4], [10.69, -6.55, 0.6], [9.84, -3.82, 0.47], [9.47, -3.59, 13.58], [-0.78, -4.33, 13.58], [12.41, -1.46, 13.5], [11.14, -4.03, 13.24], [2.07, -6.3, 13.36], [4.53, -2.81, 13.58], [-0.07, -2.71, 13.81], [2.76, -7.99, 13.55], [5.6, -1.44, 13.58], [5.05, -6.03, 13.54], [4.5, -7.76, 13.64], [8.96, -1.96, 13.56], [11.09, -7.04, 13.05], [6.8, -6.16, 13.56], [3.98, -3.64, 14.95], [1.18, -2.48, 15.01], [1.54, -5.47, 14.84], [2.23, -3.85, 14.86], [11.59, -1.18, 14.98], [8.9, -4.62, 14.9], [-0.21, -5.21, 14.96], [10.75, -7.36, 14.78], [7.84, -6.06, 14.94], [8.31, -1.31, 14.99], [8.98, -7.4, 14.9], [4.63, -5.24, 15.04], [2.18, -1.04, 15.0], [6.58, -1.34, 15.03], [9.55, -3.88, 16.36], [12.37, -5.19, 16.33], [12.07, -2.14, 16.37], [11.33, -3.74, 16.26], [1.98, -6.3, 16.33], [4.49, -2.79, 16.4], [0.18, -2.36, 16.44], [2.73, -7.88, 16.42], [5.54, -1.37, 16.44], [5.18, -6.07, 16.44], [4.49, -7.69, 16.42], [8.86, -2.26, 16.38], [11.28, -6.55, 16.28], [6.94, -6.14, 16.42], [3.98, -3.62, 17.84], [1.18, -2.38, 17.86], [1.49, -5.42, 17.76], [2.22, -3.81, 17.8], [11.57, -1.31, 17.82], [9.06, -4.77, 17.78], [-0.28, -5.25, 17.78], [10.8, -7.43, 17.75], [7.99, -6.19, 17.81], [8.33, -1.5, 17.84], [9.04, -7.6, 17.8], [4.71, -5.22, 17.88], [2.24, -0.99, 17.87], [6.56, -1.38, 17.86], [9.59, -3.99, 19.25], [12.39, -5.23, 19.22], [12.06, -2.19, 19.27], [11.35, -3.8, 19.23], [2.0, -6.26, 19.2], [4.52, -2.78, 19.27], [0.19, -2.34, 19.29], [2.78, -7.85, 19.29], [5.58, -1.37, 19.32], [5.25, -6.06, 19.31], [4.54, -7.67, 19.34], [8.83, -2.4, 19.24], [11.34, -6.64, 19.21], [7.02, -6.2, 19.25], [4.02, -3.62, 20.72], [1.2, -2.35, 20.7], [1.53, -5.39, 20.63], [2.25, -3.78, 20.72], [11.56, -1.39, 20.74], [9.11, -4.88, 20.68], [-0.24, -5.25, 20.64], [10.83, -7.51, 20.65], [8.03, -6.26, 20.67], [8.36, -1.59, 20.69], [9.07, -7.69, 20.69], [4.76, -5.22, 20.74], [2.27, -8.67, 20.74], [6.6, -1.39, 20.74], [13.48, -2.77, 2.59], [12.58, -0.21, 2.66], [11.68, -5.3, 2.65], [2.58, -2.84, 2.67], [1.67, -0.23, 2.63], [0.75, -5.35, 2.69], [5.35, -2.82, 2.74], [4.4, -0.2, 2.68], [3.5, -5.39, 2.57], [8.05, -2.78, 2.72], [7.15, -7.85, 2.72], [6.24, -5.34, 2.6], [10.77, -2.73, 2.67], [9.84, -0.19, 2.67], [8.95, -5.3, 2.67], [12.6, -4.07, 4.88], [11.69, -1.5, 4.88], [10.78, -6.65, 4.89], [1.68, -4.1, 4.87], [0.78, -1.52, 4.87], [-0.14, -6.65, 4.87], [4.42, -4.11, 4.88], [3.5, -1.53, 4.89], [2.6, -6.67, 4.88], [7.15, -4.1, 4.92], [6.23, -1.52, 4.92], [5.32, -6.66, 4.88], [9.88, -4.08, 4.9], [8.95, -1.52, 4.91], [8.05, -6.65, 4.89], [11.69, -5.39, 7.11], [10.78, -2.83, 7.12], [9.89, -7.98, 7.1], [0.79, -5.39, 7.08], [-0.13, -2.83, 7.1], [12.61, -7.97, 7.1], [3.5, -5.38, 7.08], [2.61, -2.83, 7.11], [1.69, -7.97, 7.09], [6.25, -5.39, 7.11], [5.34, -2.83, 7.13], [4.41, -7.98, 7.08], [8.97, -5.4, 7.12], [8.05, -2.83, 7.15], [7.15, -7.97, 7.13], [10.79, -6.71, 9.34], [9.88, -4.15, 9.38], [8.97, -1.6, 9.36], [-0.12, -6.65, 9.3], [12.65, -4.11, 9.3], [11.72, -1.52, 9.31], [2.57, -6.7, 9.3], [1.73, -4.15, 9.34], [0.8, -1.55, 9.32], [5.27, -6.72, 9.21], [4.46, -4.17, 9.35], [3.52, -1.62, 9.32], [8.08, -6.76, 9.28], [7.15, -4.19, 9.41], [6.27, -1.59, 9.38], [9.85, -8.49, 11.78], [7.97, -2.53, 11.67], [12.56, -7.96, 11.5], [11.83, -5.51, 11.59], [10.98, -2.89, 11.41], [1.66, -7.99, 11.4], [0.76, -5.46, 11.6], [0.1, -2.86, 11.5], [4.52, -8.05, 11.4], [3.49, -5.48, 11.54], [2.69, -2.85, 11.56], [6.56, -6.6, 11.43], [5.28, -3.02, 11.62], [8.93, -5.79, 12.11]]}, "notes_on_the_results": {"doubts": ["For La as an interstitial, or on a site beside an interstitial Mo atom, at the interface: the host can rebuild around it into a structure that is 0.22 eV lower in r²SCAN, at the relaxations' settings. That was set aside, so its forms here are only metastable, and a route through rebuilt ones might have a lower top.", "For La as an interstitial, or on a site beside an interstitial Mo atom, at the interface: it probably lies lower just beyond the searched zone, so it may not stay at the interface."]}, "run_times": ["search for forms and paths on the learned potential PET-MAD, 29 runs (127 to 203 atoms): 1 to 5,030 s each on 8 vCPUs (AMD EPYC 9755).", "search for forms and paths on the learned potential PET-MAD, 3 runs (201 to 203 atoms): 79 to 19,507 s each on 16 vCPUs (AMD EPYC 9755, Intel Xeon Platinum 8488C).", "force constants on the learned potential PET-MAD, from which DFT's optimiser starts, 24 runs (201 to 203 atoms): 62 to 940 s each on 8 vCPUs (AMD EPYC 9755).", "r²SCAN relaxations of forms, paths and saddles in the DFT code, 29 runs (201 to 203 atoms): 21 to 495 s each on one H100.", "r²SCAN single point, with a search for lower electronic states, in the DFT code, 16 runs (127 to 203 atoms): 40 to 77 s each on one H100.", "PBEsol stresses of the perfect crystal, for its lattice, in the DFT code (1 atoms): 5 s on 16 vCPUs (AMD EPYC).", "PBEsol single point, with a search for lower electronic states, in the DFT code, 9 runs (127 to 203 atoms): 25 to 42 s each on one H100.", "RPBE stresses of the perfect crystal, for its lattice, in the DFT code (1 atoms): 4 s on 16 vCPUs (AMD EPYC).", "RPBE single point, with a search for lower electronic states, in the DFT code, 9 runs (127 to 203 atoms): 21 to 33 s each on one H100.", "r²SCAN single point, with a search for lower electronic states, in the DFT code (202 atoms): 45 s on one H200.", "PBEsol single point, with a search for lower electronic states, in the DFT code (202 atoms): 24 s on one H200.", "RPBE single point, with a search for lower electronic states, in the DFT code (202 atoms): 27 s on one H200.", "r²SCAN relaxations of forms, paths and saddles in the DFT code, in which at least one calculation stopped for want of memory, 3 runs: 726 to 2,051 s each on 8 vCPUs (AMD EPYC 9755).", "r²SCAN relaxations of forms, paths and saddles in the DFT code, 3 runs (127 to 128 atoms): 600 to 1,184 s each on 16 vCPUs (AMD EPYC 9755).", "r²SCAN relaxations of forms, paths and saddles in the DFT code (127 atoms): 967 s on 8 vCPUs (AMD EPYC 9755).", "r²SCAN single point, with a search for lower electronic states, in the DFT code (128 atoms): 387 s on 16 vCPUs (AMD EPYC).", "PBEsol single point, with a search for lower electronic states, in the DFT code (128 atoms): 217 s on 16 vCPUs (AMD EPYC).", "RPBE single point, with a search for lower electronic states, in the DFT code (128 atoms): 160 s on 16 vCPUs (AMD EPYC)."]}